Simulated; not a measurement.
{"formula": "Mn2GeS4", "space_group": "Pnma", "property": "lattice thermal conductivity", "of": {"temperature_K": 300}, "method": {"name": "the phonons' Boltzmann equation with three-phonon, four-phonon and isotope scattering but none by spins, and wave-like tunnelling between branches, on forces from r²SCAN", "program": "The DFT code, phono3py 4.13 and FourPhonon 1.3, with our own scripts for the force constants", "known_error": "In our test of r²SCAN near 300 K on 44 crystals that are bonded in three dimensions, it lay typically 13% above single crystals' measured values and 50% above polycrystals', and one in ten was off by a factor of 2. None of those was a metal or a magnet, or held hydrogen."}, "notes": ["The conductivity is a mean over directions, for the perfect lattice as it is at 0 K, whether or not that survives to this temperature.", "The force constants were fitted to the forces in 50 randomly displaced supercells, with Born charges found by perturbation theory with PBEsol+U, on the crystal as relaxed in that, with a U of 3.9 eV on Mn.", "The forces are those of the antiferromagnetic state that was calculated, at 0 K. Heat that the spins carry is left out, and so is their scattering of phonons. That scattering would lower the lattice's part, above all where the spins are disordered. In our test at 300 K, MnF₂, MnO and MnTe, and NiO and Fe₂O₃ with a U, came out at 0.7 to 1.4 times their measured conductivities, but Cr₂O₃ at 3.4 times.", "The strongest bonds set the cubic forces' share, which says little of a loosely held atom.", "The carriers' medians are weighted by the heat that each mode carries, and that of the free path needn't be the product of the other two. These medians follow whichever modes still carry the heat, so more scattering can raise them.", "Branches are counted from the lowest at each wavevector.", "The phonons' mesh has 189 wavevectors, and a listed mode's share of the heat is that of all its equivalent wavevectors together. The modes nearest Γ also stand for the longer waves that the mesh misses, so their shares, and those of the lowest frequencies, depend on the mesh.", "Tunnelling between branches is in the conductivity, and is left out of the shares of the heat and of the medians.", "The grains' walls are taken to scatter every phonon. The values by axis within one grain have the bulk crystal's tunnelling.", "An element's sites are numbered in the order in which the structure lists them.", "The heat capacity and the diffusivity too are the vibrations' alone.", "Wavevectors q are in the reciprocal axes of the conventional cell.", "The remaining notes are on the crystal's structure and ground state.", "r²SCAN can choose the wrong magnetic order, or give one to a crystal that really has none."], "caution": "The crystal's structure or ground state is in some doubt; see the notes after the results.", "values": {"conductivity_W_per_m_K": 2.4, "conductivity_by_axis_W_per_m_K": {"a": 1.6, "b": 2.4, "c": 3.1}, "isotopically_pure_conductivity_W_per_m_K": 2.4, "conductivity_in_100_nm_grains_W_per_m_K": 1.6, "conductivity_by_axis_within_one_100_nm_grain_W_per_m_K": {"a": 1.2, "b": 1.7, "c": 2.0}, "frequency_below_which_heat_is_carried_in_100_nm_grains_cm-1": {"50%": 53, "90%": 122}, "percent_of_heat_by_the_lowest_three_branches_in_100_nm_grains": 61, "lattice_thermal_diffusivity_mm2_per_s": 1.3, "isochoric_heat_capacity_MJ_per_m3_K": 1.86, "heat_carriers": {"median_free_path_nm": 36, "median_speed_km_per_s": 2.7, "median_lifetime_ps": 11, "percent_of_heat_capacity_that_carries_half_the_heat": 0.42}, "frequency_below_which_heat_is_carried_cm-1": {"50%": 42, "90%": 93}, "percent_of_heat_by_frequency_cm-1": {"0 to 40": 48, "40 to 60": 25, "60 to 80": 14, "80 to 100": 4, "100 to 120": 2, "120 to 140": 2, "140 to 160": 1, "over 160": 4}, "percent_of_heat_by_branch": {"1": 19, "2": 29, "3": 23, "4": 3, "5": 7, "6": 1, "7 to 84": 17}, "modes_that_carry_the_most_heat": [{"branch": 3, "at": "q = (0, 0, 1/9)", "equivalent_wavevectors": 2, "frequency_cm-1": 38, "speed_km_per_s": 6.1, "lifetime_ps": 48, "percent_of_heat": 10.0}, {"branch": 2, "at": "q = (0, 1/7, 1/9)", "equivalent_wavevectors": 4, "frequency_cm-1": 28, "speed_km_per_s": 3.1, "lifetime_ps": 56, "percent_of_heat": 5.6}, {"branch": 3, "at": "q = (0, 1/7, 0)", "equivalent_wavevectors": 2, "frequency_cm-1": 32, "speed_km_per_s": 4.9, "lifetime_ps": 37, "percent_of_heat": 5.1}, {"branch": 2, "at": "q = (1/3, 0, 1/9)", "equivalent_wavevectors": 4, "frequency_cm-1": 33, "speed_km_per_s": 3.0, "lifetime_ps": 42, "percent_of_heat": 5.0}, {"branch": 2, "at": "q = (1/3, 1/7, 1/9)", "equivalent_wavevectors": 8, "frequency_cm-1": 38, "speed_km_per_s": 2.9, "lifetime_ps": 18, "percent_of_heat": 3.4}, {"branch": 3, "at": "q = (0, 1/7, 1/9)", "equivalent_wavevectors": 4, "frequency_cm-1": 47, "speed_km_per_s": 5.2, "lifetime_ps": 11, "percent_of_heat": 3.3}, {"branch": 5, "at": "q = (1/3, 1/7, 1/9)", "equivalent_wavevectors": 8, "frequency_cm-1": 61, "speed_km_per_s": 4.3, "lifetime_ps": 5.5, "percent_of_heat": 2.2}, {"branch": 1, "at": "q = (1/3, 1/7, 1/9)", "equivalent_wavevectors": 8, "frequency_cm-1": 33, "speed_km_per_s": 2.6, "lifetime_ps": 15, "percent_of_heat": 2.2}], "heat_capacity_weighted_anharmonic_linewidth_percent_of_frequency": 3.1, "cubic_forces_at_classical_thermal_displacements_percent_of_harmonic": 19, "four_phonon_percent_of_heat_carrying_phonons_scattering": 9, "tunnelling_percent_of_conductivity": 13}, "structure": {"cell": {"a": 12.717, "b": 7.403, "c": 6.021}, "sites": [["Mn", "4a", 0, 0, 0], ["Mn", "4c", 0.2713, 0.25, -0.0067], ["Ge", "4c", 0.0895, 0.25, 0.4146], ["S", "4c", 0.0927, 0.25, 0.7789], ["S", "4c", 0.4298, 0.25, 0.2426], ["S", "8d", 0.1677, 0.0157, 0.2495]], "relaxed_in": "r²SCAN", "starting_structure": "a measured one from the Crystallography Open Database"}, "ground_state": {"method": "r²SCAN", "program": "dft", "energy_above_hull_meV_per_atom": 0, "magnetic_order": "antiferromagnetic"}, "notes_on_the_results": {"notes": ["The conductivity would be 9% higher without four-phonon scattering, and unchanged in the relaxation-time approximation.", "Our own correction for the longest sound waves, which phono3py's mesh samples poorly, gives 16% of the conductivity.", "Tunnelling isn't calculated again for the mean values without four-phonon scattering, with one isotope of each element and in grains, but is held at 0.30 W/(m K).", "By the fitted force constants, the lowest optical mode at Γ is 52 cm⁻¹, moving the atoms mostly along b, with 46% of its kinetic energy on Mn (40% on Mn1), 35% on S (16% on S2 and 10% on S3) and 19% on Ge; and the lowest mode of the waves that double the cell, at q = (1/2, 0, 0), is 34 cm⁻¹, moving the atoms mostly along b, with 39% of its kinetic energy on S (19% on S3 and 11% on S2), 38% on Mn (21% on Mn1 and 18% on Mn2) and 23% on Ge. Under 40 cm⁻¹ the fit can be off by tens of cm⁻¹, and can hide a weak instability.", "A separate calculation of its harmonic spectrum, by frozen waves, found no imaginary mode at its own wavevectors.", "The remaining notes are on the crystal's structure and ground state.", "The crystal's relaxation moved far from the starting structure.", "An atom of Mn has a shortest bond of 2.51 Å, against 2.28 in the starting structure. So it may have ended in a higher spin state than the real crystal's, and then the structure, moments and gap aren't the real one's.", "Without a U, the gap in r²SCAN of a compound with moments on an open d shell can be several times too narrow."]}, "run_times": {"this_property": ["Drawing of randomly displaced supercells: 3 s on 4 vCPUs (Intel Xeon).", "r²SCAN single point, 54 runs (spin-polarised): from 40 s (84 atoms, 6 k-points) to 2.5 min (140 atoms, 6 k-points) on 16 vCPUs, summing to 67 min.", "PBEsol+U single point (28 atoms, 18 k-points, spin-polarised): 24 s on 4 vCPUs (AMD EPYC).", "PBEsol+U single point (28 atoms, 90 k-points, spin-polarised): 20 s on 16 vCPUs (AMD EPYC).", "PBEsol+U relaxation (28 atoms, 18 k-points, spin-polarised, 5 steps): 15 s on 16 vCPUs (AMD EPYC).", "PBEsol+U single point with band energies, 3 runs (28 atoms, 90 k-points, spin-polarised): from 29 s (bands at 13 k-points) to 47 s (bands at 81 k-points) on 16 vCPUs (AMD EPYC), summing to 1.9 min.", "PBEsol+U DFPT permittivity and Born charges with their ground state (28 atoms, 48 k-points, 192-point k-mesh for the field's response in a reduced basis, spin-polarised): 11 min on 32 vCPUs (AMD EPYC).", "phono3py and FourPhonon, phonon Boltzmann transport with three-phonon scattering and randomly sampled four-phonon processes, after a fit of force constants to given forces (28 atoms, 189 three-phonon q-points): 4.8 min on 16 vCPUs (Intel Xeon).", "Together these used 26 vCPU-hours."]}}